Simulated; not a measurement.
{"formula": "Cu3AsS3.583Se0.417", "space_group": "I-42m", "property": "random alloy", "of": {"alloy": "Cu3As(S1-xSex)4", "x": 0.104}, "method": {"name": "r²SCAN on a special quasirandom cell of 96 atoms, at 0 K and without the entropy of mixing; the gap is HSE06's without spin–orbit coupling, self-consistent on one k-point, plus what a dense mesh adds in the end members, and with degenerate band edges averaged", "program": "The DFT code, and icet 4.0 for the arrangement", "known_error": "In our tests on 80 compounds of Cu or Ag, HSE06 missed the measured gap by 0.35 eV on average, and was usually too narrow."}, "notes": ["Those differ slightly, which adds to the error of any difference between the runs, and can by itself fail a check.", "A point with no name holds a band edge of an end member, and in the alloy may lie on a valley's slope.", "The distances are means over each shared site's 4 nearest atoms.", "Coordinates of k are in the reciprocal axes of the conventional cell."], "values": {"band_gap_eV": 0.6, "band_gap_with_spin_orbit_eV": null, "gap_type": "indirect", "valence_top_at": "Γ", "conduction_bottom_at": "zone-boundary point k = (0.5, 0.5, 0)", "least_direct_gap_eV": 0.76, "gaps_to_the_conduction_edge_at_other_points_eV": {"near k = (0.02, 0, 0)": 0.77, "zone-boundary point k = (0.5, 0.5, 0.5)": 0.89}, "bowing_at_this_x_eV": null, "end_members_gaps_in_this_structure_eV": {"Cu3AsS4": 0.73}, "mixing_energy_meV_per_atom": 3.0, "interaction_parameter_eV_per_shared_site": 0.064, "formation_energy_eV_per_atom": -0.272, "density_g_per_cm3": 4.65, "volume_Å3_per_atom": 18.44, "volume_above_vegards_law_percent": 0.0, "mean_nearest_neighbour_distances_Å": {"Cu–S": 2.28, "Cu–Se": 2.4, "As–S": 2.27, "As–Se": 2.39}}, "structure": {"cell": {"a": 5.29, "c": 10.542}, "sites": [["Cu", "2a", 0, 0, 0], ["Cu", "4d", 0, 0.5, 0.25], ["As", "2b", 0, 0, 0.5], [{"S": 0.896, "Se": 0.104}, "8i", 0.2525, 0.2525, 0.1261]], "relaxed_in": "r²SCAN", "starting_structure": "one between the relaxed Cu3AsS4 and Cu3AsSe4, both begun in the structure of Cu3AsS4, which is a calculated one from the Materials Cloud three-dimensional crystals database, as copied in the data set Massive Atomic Diversity"}, "ground_state": {"method": "r²SCAN", "program": "dft", "energy_above_hull_meV_per_atom": 31}, "notes_on_the_results": {"notes": ["The gap with spin–orbit coupling has no value, since the coupling was calculated in r²SCAN, whose bands are inverted in this cell.", "The bowing has no value, since Cu3AsSe4 has no gap in this structure.", "Among measured and predicted phases the hull is of Cu9As4S12 (R3), CuS (R-3m), Cu3Se2S (Cmcm) and Se, and lies 28 meV per atom below the end members in this structure, from which the mixing energy is taken.", "The mixing energy takes the end members on the cell's own k-points, and would be 3.0 meV per atom with them on their usual meshes. In our tests on small cells of metals, the k-points left errors of up to 4 meV per atom in the mixing energy.", "The structure is the supercell's average, in Cu3AsS4's symmetry, and the atoms lie up to 0.20 Å from its sites. A learned potential took the relaxation's first steps, and DFT finished it.", "The formation energy is relative to fcc Cu, black As (not its usual form), orthorhombic S₈ and trigonal Se.", "The CuS on the hull lies 8 meV per atom below a measured form, which is in space group P6_3/mmc (COD 9009723)."]}, "run_times": {"this_property": ["r²SCAN single point, 6 runs (8 atoms): from 9 s (245 k-points, light settings) to 17 s (75 k-points, spin-polarised) on 4 vCPUs, summing to 75 s.", "r²SCAN relaxation (8 atoms, 245 k-points, 5 steps): 10 s on 4 vCPUs (AMD EPYC 9R45).", "r²SCAN single point with band energies, 5 runs: from 7 s (8 atoms, 12 k-points, bands at 5 k-points) to 11 min (96 atoms, 1 k-point, bands at 12 k-points) on 4 vCPUs, summing to 12 min.", "r²SCAN single point with band energies (8 atoms, 400 k-points, bands at 463 k-points): 16 s on 16 vCPUs (AMD EPYC).", "The learned potential PET-MAD, first guess at the structure, which DFT may not use (8 atoms): 11 s on 4 vCPUs (Intel Xeon).", "r²SCAN single point, 7 runs (8 atoms): from 11 s (200 k-points, light settings) to 23 s (600 k-points) on 4 vCPUs (AMD EPYC), summing to 2.0 min.", "r²SCAN single point, 3 runs: from 20 s (8 atoms, 720 k-points) to 4.0 min (96 atoms, 60 k-points) on 16 vCPUs (AMD EPYC), summing to 5.0 min.", "r²SCAN relaxation (8 atoms, 245 k-points, 4 steps): 25 s on 4 vCPUs (AMD EPYC).", "r²SCAN relaxation (96 atoms, 2×2×2 k-mesh, 4 steps): 95 s on 16 vCPUs (AMD EPYC).", "r²SCAN single point with band energies, 3 runs (8 atoms, 245 k-points): from 14 s (bands at 12 k-points) to 33 s (bands at 114 k-points) on 4 vCPUs (AMD EPYC), summing to 62 s.", "r²SCAN single point with band energies (8 atoms, 245 k-points, bands at 392 k-points): 24 s on 16 vCPUs (AMD EPYC).", "The learned potential PET-MAD, relaxations of the shaken end members, with the choice of their supercell (96 atoms): 56 s on 4 vCPUs (Intel Xeon).", "HSE06 single point with band energies, 3 runs (8 atoms, bands at 5 k-points): from 22 s (12 k-points) to 37 s (5×5×5 k-mesh) on 16 vCPUs (Intel Xeon), summing to 93 s.", "HSE06 single point with band energies (8 atoms, 5×5×5 k-mesh, bands at 5 k-points): 91 s on 16 vCPUs (Intel Xeon).", "icet and the learned potential PET-MAD, search for a special quasirandom structure, and its relaxation to start DFT from (96 atoms): 49 s on 4 vCPUs (AMD EPYC).", "r²SCAN+SOC single point with band energies, 2 runs (8 atoms, 12 k-points, bands at 5 k-points): 16 to 38 s each on 4 vCPUs (Intel Xeon).", "HSE06 single point with unfolded bands (96 atoms, 1 k-point, bands at 3 k-points): 17 min on 32 vCPUs (AMD EPYC).", "HSE06 single point with unfolded bands (96 atoms, 1 k-point, bands at 2 k-points): 34 min on 60 vCPUs (Intel Xeon).", "r²SCAN+SOC single point with band energies (96 atoms, 1 k-point, bands at 2 k-points): 2.3 min on 16 vCPUs (Intel Xeon).", "Together these used 48 vCPU-hours.", "Its runs, timed or not, include those on its pure end members."]}}